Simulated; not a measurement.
{"formula": "Al2(B3O7)(OH)", "space_group": "Pnma", "property": "band gap", "method": {"name": "HSE06, without phonons or spin–orbit coupling, but for the values that name the coupling", "program": "dft"}, "structure": {"cell": {"a": 7.526, "b": 10.529, "c": 8.831}, "sites": [["Al", "8d", 0.0603, 0.1147, 0.067], ["H", "4c", 0.3255, 0.25, 0.3126], ["B", "4c", 0.2674, 0.25, 0.8356], ["B", "8d", 0.2442, 0.0187, 0.7964], ["O", "4c", 0.178, 0.25, 0.9699], ["O", "4c", 0.4252, 0.25, 0.3815], ["O", "8d", 0.1179, 0.007, 0.9104], ["O", "8d", 0.1858, 0.6386, 0.2659], ["O", "8d", 0.2055, 0.0824, 0.2168]], "relaxed_in": "r²SCAN", "starting_structure": "a measured one from the Crystallography Open Database"}, "values": {"band_gap_eV": 7.26, "gap_type": "direct", "valence_top_at": "Γ", "conduction_bottom_at": "Γ", "least_direct_gap_eV": 7.26, "band_gap_with_spin_orbit_eV": 7.26}, "ground_state": {"method": "r²SCAN", "program": "dft", "energy_above_hull_meV_per_atom": 1, "band_gap_eV": 6.19, "magnetic_order": "none"}, "notes_on_the_results": {"notes": ["Spin–orbit coupling doesn't change the gap in r²SCAN on this structure, and so is taken not to change HSE06's."], "on_the_method": {"known_error": "In our tests on 19 crystals other than halides to which it gave over 6 eV, HSE06 missed the measured gap, mostly an edge of absorption, by 0.65 eV on average, and was usually too narrow."}}, "run_times": {"this_property": ["HSE06 single point with band energies (56 atoms, 8 k-points, bands at 5 k-points): 47 s on 16 vCPUs (AMD EPYC).", "r²SCAN+SOC single point with band energies (56 atoms, 3×3×3 k-mesh, with a search for the band edges over many further k-points): 44 s on 16 vCPUs (AMD EPYC).", "Together these used 24 vCPU-minutes.", "Of these, the runs added for a study of the band edges with spin–orbit coupling (methods run: r²SCAN+SOC) used 12 vCPU-minutes.", "A calculation may also rest on runs that weren't added for it."]}}